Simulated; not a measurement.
{"formula": "K2LiAlH6", "space_group": "R-3m", "property": "Seebeck coefficient against doping and temperature", "of": {"carriers": "holes"}, "method": {"name": "Boltzmann equation at a constant relaxation time, on r²SCAN's bands with spin–orbit coupling", "program": "The DFT code and BoltzTraP2 26.3.1", "known_error": "In our only tests with gaps over 1 eV in r²SCAN, on three oxides and TiCoSb, whose gaps reach 2.2 eV, it fell short of all 14 measured coefficients, typically by a third. Our checks add no k-points between the lines that a note describes, so a value can occasionally be off by several times what they show, above all where many bands cross near an edge, as in a supercell."}, "notes": ["Each mass is that of one parabolic band with as many holes and the same conductivity or Seebeck coefficient.", "The values without an axis are for grains of all orientations side by side.", "While one sign of carrier conducts, the coefficient depends on how the relaxation time changes with energy, and not on its length. The second set of values has scattering in proportion to the density of states, which in doped crystals missed measurements by more, nearly always falling short, and sometimes had the wrong sign.", "The highest power factor is sought among the dopings of 10¹⁷ to 10²¹ per cm³ that give the coefficient the carriers' own sign, and leave the Fermi level within 0.5 eV of the gap.", "Doping only moves the Fermi level in the static crystal's bands, which is crude at 10²¹ per cm³. Phonon drag and polarons are left out, and whether the crystal can be so doped or so heated isn't calculated.", "The remaining notes are on the crystal's structure and ground state.", "The gap in r²SCAN is typically 20 to 30% too narrow, by our tests."], "values": {"net_doping_per_cm3": [1e+18, 1e+19, 1e+20, 1e+21], "seebeck_coefficient_microvolt_per_K": {"300 K": [578, 380, 192, 60], "600 K": [670, 472, 278, 112], "900 K": [723, 525, 328, 146]}, "seebeck_coefficient_with_scattering_by_density_of_states_microvolt_per_K": {"300 K": [530, 333, 148, 24], "600 K": [613, 415, 222, 60], "900 K": [665, 466, 271, 96]}, "seebeck_coefficient_by_axis_microvolt_per_K": {"a": {"300 K": [577, 380, 191, 58], "600 K": [668, 470, 275, 108], "900 K": [719, 521, 324, 142]}, "c": {"300 K": [579, 382, 193, 64], "600 K": [675, 477, 283, 117], "900 K": [729, 531, 334, 152]}}, "conductivity_over_relaxation_time_1e18_per_ohm_m_s": {"300 K": [0.035, 0.35, 3.4, 30], "600 K": [0.032, 0.32, 3.2, 28], "900 K": [0.029, 0.29, 2.8, 25]}, "conductivity_over_relaxation_time_by_axis_1e18_per_ohm_m_s": {"a": {"300 K": [0.032, 0.32, 3.2, 27], "600 K": [0.029, 0.29, 2.9, 25], "900 K": [0.026, 0.26, 2.5, 22]}, "c": {"300 K": [0.04, 0.4, 4.0, 36], "600 K": [0.037, 0.37, 3.7, 34], "900 K": [0.034, 0.34, 3.4, 31]}}, "fermi_level_below_the_valence_band_top_eV": {"300 K": [-0.11, -0.05, 0.02, 0.17], "600 K": [-0.27, -0.15, -0.03, 0.15], "900 K": [-0.47, -0.29, -0.1, 0.12]}, "conductivity_mass_in_electron_masses": {"300 K": [0.81, 0.81, 0.82, 0.95], "600 K": [0.88, 0.88, 0.89, 1.0], "900 K": [0.99, 0.99, 1.0, 1.1]}, "seebeck_mass_in_electron_masses": {"300 K": [1.9, 1.9, 1.9, 2.1], "600 K": [2.0, 2.0, 2.0, 2.1], "900 K": [2.0, 2.0, 2.0, 2.0]}, "highest_power_factor_over_relaxation_time_1e10_W_per_m_K2_s": {"300 K": 14, "600 K": 36, "900 K": 54}, "doping_at_that_power_factor_per_cm3": {"300 K": 2e+20, "600 K": 6e+20, "900 K": 8e+20}, "seebeck_coefficient_at_that_power_factor_microvolt_per_K": {"300 K": 137, "600 K": 142, "900 K": 163}, "gap_of_these_bands_eV": 3.26}, "structure": {"cell": {"a": 5.564, "c": 27.142}, "sites": [["K", "6c", 0, 0, 0.127], ["K", "6c", 0, 0, 0.2863], ["Li", "6c", 0, 0, 0.4075], ["Al", "3a", 0, 0, 0], ["Al", "3b", 0, 0, 0.5], ["H", "18h", 0.1445, 0.8555, 0.4608], ["H", "18h", 0.1512, 0.8488, 0.0372]], "relaxed_in": "r²SCAN", "starting_structure": "a calculated one from the Materials Project"}, "ground_state": {"method": "r²SCAN", "program": "dft", "energy_above_hull_meV_per_atom": 0, "magnetic_order": "none"}, "notes_on_the_results": {"notes": ["The bands have a gap of 3.26 eV, against a gap of 3.26 eV without spin–orbit coupling.", "Within 0.3 eV of their top, the valence bands have maxima at the zone-boundary point k = (0, 0.5, 1) (3 valleys). Here k is in the reciprocal axes of the conventional cell. Valleys with a barrier of under 15 meV between them count as one. Where two bands cross, the interpolation can make the crossing look like a valley.", "The sums count the calculated bands' states within 1.2 eV of the band edges, with BoltzTraP2's limit on the Fermi function's argument (fd._FD_XMAX) set to 60. For the second set, our script finds the mean squared velocity at each energy in bins of 0.005 meV, on up to eight randomly shifted k-meshes.", "BoltzTraP2 interpolated the bands from 335 k-points that symmetry leaves distinct, and misses further points near the edges by about 1 meV. The crystal's lattice planes lie up to 9.0 Å apart, so each k-point near a band edge was put on a line of 16 across the zone, at right angles to those planes. As a check, the sums were repeated with lines of half as many, and with a Fourier series that is smoother from one line to the next, each time with other random shifts. That changes the given tables of Seebeck coefficients and conductivities by 2% or less, with a coefficient's size taken as at least 86 μV/K and at most 500."]}, "run_times": {"this_property": ["r²SCAN+SOC single point with band energies, 3 runs (20 atoms, 32 k-points): from 5 s (bands at 8 k-points) to 19 s (bands at 119 k-points) on 16 vCPUs (Intel Xeon), summing to 34 s.", "r²SCAN+SOC single point with band energies (20 atoms, 32 k-points, bands at 226 k-points): 24 s on 16 vCPUs (Intel Xeon).", "BoltzTraP2, band interpolation and Boltzmann transport, 3 runs (20 atoms, 6 bands): from 17 s to 17 s (both of those: 335 irreducible k-points) on 4 vCPUs (AMD EPYC), summing to 51 s.", "BoltzTraP2, band interpolation and search for valleys (20 atoms, 6 bands, 115 irreducible k-points): 3 s on 4 vCPUs (AMD EPYC).", "Together these used 19 vCPU-minutes."]}}